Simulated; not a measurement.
{"formula": "CaFe2In9", "space_group": "P6/mmm", "property": "orbital make-up of the electronic states", "method": {"name": "r²SCAN, with Löwdin's projections of the states", "program": "our DFT code", "known_error": "In our tests on 61 crystals, our DFT code and VASP agreed within 0.05 eV on a centre and 1 point on a share nine times in ten, but another choice of orbitals often changes a share by 10 to 60% of itself, and typically moves a centre by 0.1 eV, or by 0.3 for an early metal's d and 0.7 for a metal's p."}, "notes": ["Our DFT code projects the states on free atoms' orbitals, made orthogonal by Löwdin's method, and our own script averages over energy, so counts and shares are approximate.", "A shell's centre is the mean energy of the middle 80% of its filled states, over all its element's atoms, and its marks are the means around their 10% and 90% points. Its count includes its share of the bonds, so a formally empty shell has one too.", "Energies are from the Fermi level, and states are counted down to −12 eV, or −17 for In 5s and In 5p. A shell may have gaps between its marks, so its centre is a mean and needn't be a level. Weight in a distant band can pull a mark far out, and the centre too.", "Densities of states are of both spins, and are converged to about 5%, except beside narrow peaks and in dips. Those at the Fermi level are averaged over about 0.1 eV, so beside a steep edge they take in its tail.", "The rest of the states lies in shells that aren't named, such as most elements' outer s, or in no orbital, as between the atoms. Most metals' empty p shells aren't projected on, so their neighbours' counts and shares take in part of that weight.", "The empty d shell of Ca is projected on for the shares, and not for the counts.", "The d shell of Ca is wide enough to take in part of the neighbours' states, so its weight at the Fermi level can be too high.", "These states are calculated without spin–orbit coupling, which would split In 5p.", "The remaining notes are on the crystal's structure and ground state.", "r²SCAN puts the magnetic metals Cr, Fe and Co too low in energy beside many of their compounds, so one that has been made can seem unstable, most of all where that element is among its competing phases.", "r²SCAN can give a metal moments that are too large, or that the real one lacks, and can choose the wrong order."], "caution": "The crystal's structure or ground state is in some doubt; see the notes after the results.", "values": {"filled_shells": {"Fe 3d": {"electrons_per_atom": 6.9, "centre_eV": -2.27, "lower_mark_eV": -3.7, "upper_mark_eV": -0.6}, "In 5s": {"electrons_per_atom": 1.2, "centre_eV": -5.47, "lower_mark_eV": -9.0, "upper_mark_eV": -1.7}, "In 5p": {"electrons_per_atom": 2.1, "centre_eV": -3.37, "lower_mark_eV": -7.8, "upper_mark_eV": -0.7}}, "states_at_the_fermi_level_per_eV_per_atom": 0.34, "mean_states_per_eV_per_atom_in_ranges_from_the_fermi_level": {"−1.5 to 0 eV": 0.57, "−0.3 to 0 eV": 0.37, "0 to 0.3 eV": 0.3, "0 to 1.5 eV": 0.56}, "shares_at_the_fermi_level_percent": {"In 5p": 42, "Fe 3d": 38, "In 5s": 10, "Ca 3d": 4, "the rest": 6}, "states_at_the_fermi_level_per_eV_per_atom_of_its_element": {"Ca 3d": 0.16, "Fe 3d": 0.79, "In 5s": 0.045, "In 5p": 0.19}}, "structure": {"cell": {"a": 8.926, "c": 4.095}, "sites": [["Ca", "1a", 0, 0, 0], ["Fe", "2c", "1/3", "2/3", 0], ["In", "3f", 0.5, 0, 0], ["In", "6m", 0.2024, 0.4048, 0.5]], "relaxed_in": "r²SCAN", "starting_structure": "a calculated one from the Alexandria database"}, "ground_state": {"method": "r²SCAN", "program": "our DFT code", "energy_above_hull_meV_per_atom": 118, "magnetic_order": "antiferromagnetic"}, "notes_on_the_results": {"notes": ["Within 1.5 eV of the Fermi level the density of states, per eV and atom and averaged over about 0.1 eV, is highest (0.80) at +1.10 eV. Within 1.5 eV of the Fermi level it is lowest (0.28) at +0.15 eV.", "The remaining notes are on the crystal's structure and ground state.", "In its magnetic order, a distortion strains the crystal by up to 0.4% and shifts atoms by up to 0.03 Å, which is averaged out in the structure that is given."]}, "run_times": {"this_property": ["Our DFT code, r²SCAN single point with density of states, 2 runs (24 atoms, 108 k-points, 640-point k-mesh for the density of states, spin-polarised): 4.8 min each on 16 vCPUs (Intel Xeon).", "Of these, the runs added for the analysis of the shells (methods run: r²SCAN) used 76 vCPU-minutes.", "Of these, the runs added for the analysis of the Fermi level (methods run: r²SCAN) used 77 vCPU-minutes.", "A calculation may also rest on runs that weren't added for it."]}}